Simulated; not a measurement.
{"formula": "C8H8N2", "space_group": "P2_12_12_1", "property": "refractive index and optical absorption", "method": {"name": "r²SCAN+rVV10 by independent particles, moved to HSE06's gap, without excitons, local fields, phonons or spin–orbit coupling", "program": "dft", "known_error": "In our tests on three crystals of molecules or rare-gas atoms the refractive index was 6 to 9% too high, partly because their relaxed cells are denser than the measured ones."}, "notes": ["Local fields, which are strong in a molecule or a molecular ion, would lower the index most along its bonds, and can halve the birefringence.", "The onsets rest on HSE06's gap, which is too narrow in such crystals, and leave out excitons, which lower a real edge and so take back much of that error, or reverse it. In our two tests, that gap lay 0.3 and 0.4 eV above the measured edge of absorption.", "The remaining notes are on the crystal's structure and ground state.", "In a crystal of molecules, the gap in r²SCAN+rVV10 was typically 35 to 45% narrower than by G₀W₀ in our tests."], "values": {"refractive_index_at_long_wavelengths": 1.83, "electronic_permittivity": 3.36, "refractive_index_at_589_nm": 1.9, "refractive_index_at_589_nm_by_polarisation": {"along a": 1.86, "along b": 1.77, "along c": 2.05}, "birefringence_at_long_wavelengths": 0.248, "birefringence_at_589_nm": 0.288, "abbe_number": 17, "onset_of_direct_absorption_at_1_per_μm_eV": 3.94, "onset_above_band_gap_eV": 0.09, "onset_of_direct_absorption_at_10_per_μm_eV": 4.0, "direct_absorption_at_589_nm_per_μm": 0, "efficiency_of_an_ideal_solar_cell_0.5_μm_thick_by_direct_absorption_percent": 0.1}, "structure": {"cell": {"a": 5.156, "b": 10.479, "c": 11.849}, "sites": [["C", "4a", -0.0037, 0.0328, 0.1587], ["C", "4a", 0.0135, 0.0632, 0.2723], ["C", "4a", 0.0546, 0.2213, 0.7149], ["C", "4a", 0.1112, 0.8009, 0.7209], ["C", "4a", 0.1325, 0.8357, 0.607], ["C", "4a", 0.1618, 0.5065, 0.1404], ["C", "4a", 0.1699, 0.0819, 0.0775], ["C", "4a", 0.2126, 0.1487, 0.3009], ["H", "4a", -0.0016, 0.7985, 0.5447], ["H", "4a", 0.093, 0.4122, 0.1143], ["H", "4a", 0.1567, 0.4684, 0.3684], ["H", "4a", 0.1464, 0.0531, -0.0098], ["H", "4a", 0.2183, 0.1645, 0.7417], ["H", "4a", 0.1831, 0.1935, 0.4787], ["H", "4a", 0.1435, 0.5066, 0.6745], ["H", "4a", 0.1739, 0.5658, 0.0649], ["N", "4a", 0.0133, 0.722, 0.8929], ["N", "4a", 0.2185, 0.8019, 0.9028]], "relaxed_in": "r²SCAN+rVV10", "starting_structure": "a measured one from the Crystallography Open Database"}, "ground_state": {"method": "r²SCAN+rVV10", "program": "dft", "energy_above_hull_meV_per_atom": 180, "magnetic_order": "none"}, "notes_on_the_results": {"notes": ["Every transition is moved up by 0.71 eV, which makes the least direct gap 3.85 eV, as in HSE06. That is also its band gap.", "The transition across r²SCAN+rVV10's least direct gap, at Γ, is forbidden or nearly so: its Kane energy 2|p|²/m is under 0.01 eV. The first transition at that point whose mean Kane energy is 1 eV or more lies 0.19 eV higher.", "The polarisations' onsets lie close together: their spread, from where one reaches 1 per μm to where all do, is 0.01 eV.", "Up to 11 eV, the mean ε₂, smoothed by 0.1 eV, has 5 peaks, of which the lowest in energy and the most prominent are 2.6 at 4.2 eV, 5.6 at 5.3 eV, 2.6 at 6.4 eV and 1.8 at 8.0 eV.", "The remaining notes are on the crystal's structure and ground state.", "Its volume ends 9% smaller than in the measured structure from which it began. The calculation leaves out thermal and zero-point expansion."]}, "run_times": {"this_property": ["HSE06 single point with band energies (72 atoms, 8 k-points, bands at 4 k-points): 25 s on 16 vCPUs (AMD EPYC).", "r²SCAN+rVV10 single point with independent-particle optics (72 atoms, 36 k-points, 18-point k-mesh for the optics, 263 bands, k·p interpolation between the k-points): 70 s on 16 vCPUs (Intel Xeon).", "r²SCAN+rVV10 single point with independent-particle optics (72 atoms, 36 k-points, 1 k-point for the optics, 98 empty bands): 48 s on 16 vCPUs (Intel Xeon).", "Together these used 38 vCPU-minutes."]}}